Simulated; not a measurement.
{"formula": "CrFe2Ir", "space_group": "I-4m2", "property": "Bader charges", "method": {"name": "r²SCAN, with Bader's analysis of the density", "program": "our DFT code", "known_error": "In our tests on over 100 crystals, our DFT code's and VASP's mean charges of an element differed by 0.01 e in the median, and by about 0.3 e at most, in perchlorates, where our DFT code's match a calculation with all the electrons."}, "notes": ["A Bader charge is not an oxidation state: in a salt it's usually smaller, and in an alloy it also counts how the atoms share the space.", "Our own script averages the atoms' charges, and gives any maximum of the density on a bond between two like atoms of a non-metal or metalloid to those atoms.", "Electrons between the atoms, as in an electride, count as an atom's unless the density has a maximum there.", "The values leave out spin–orbit coupling.", "The remaining notes are on the crystal's structure and ground state.", "r²SCAN puts the magnetic metals Cr, Fe and Co too low in energy beside many of their compounds, so one that has been made can seem unstable, most of all where that element is among its competing phases.", "r²SCAN can give a metal moments that are too large, or that the real one lacks, and can choose the wrong order."], "structure": {"cell": {"a": 3.703, "c": 7.572}, "sites": [["Cr", "2a", 0, 0, 0], ["Fe", "2b", 0, 0, 0.5], ["Fe", "2c", 0, 0.5, 0.25], ["Ir", "2d", 0, 0.5, 0.75]], "relaxed_in": "r²SCAN", "starting_structure": "a calculated one from the Alexandria database"}, "values": {"mean_charges_e": {"Cr": 0.78, "Fe": 0.3, "Ir": -1.38}, "mean_basin_volumes_Å3": {"Cr": 10.2, "Fe": 11.2, "Ir": 19.3}}, "ground_state": {"method": "r²SCAN", "program": "our DFT code", "energy_above_hull_meV_per_atom": 62, "magnetic_order": "ferrimagnetic"}, "run_times": {"this_property": ["Our DFT code, r²SCAN single point with Bader charges (4 atoms, 3,888 k-points, spin-polarised): 94 s on 4 vCPUs (AMD EPYC)."]}}